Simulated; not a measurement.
{"film": "amorphous In–Zn oxide (In:Zn = 5:1)", "defect": "one added H", "method": "Plane-wave PAW DFT in VASP 6.6.1, with the potentials In_d, Ga_d_GW, Zn, O and H, at 450 eV, in a periodic amorphous cell of about 72 metal atoms, made self-consistent at the one k-point (¼, ¼, ¼). Each run begins with a rough one in PBEsol, which in a charged cell gives a BRMIX warning, as it starts from neutral atoms. Every run is a single point at a structure that r²SCAN relaxed in our DFT code, in a cell that a learned potential had quenched. A defect's structure is a minimum from a search about one site. It needn't be the lowest there, nor its charge the stable one. The cell has one defect for about 100 O, and a uniform background cancels any charge. Its O are matched to the perfect film's by the least movement, which also names any vacant site, and a distance from the defect is from the nearest of that site and its H. The O K edge is the absorption of X-rays by one O's 1s electron, in the dipole approximation, as the mean of three polarisations. The cell is made self-consistent, without spin, with a whole 1s electron or half of one taken from that O and from the cell, in the meta-GGA r²SCAN or LAK. With that density held, the empty levels are found at four special k-points. A line's energy is its level, plus the cost in total energy of the whole hole in the same functional, plus one constant for each method, which puts crystalline ZnO's highest peak at 537.6 eV, the median of seven published spectra, which span 1.1 eV. Lines are Gaussians, 1 eV wide at half height, and there are no vibrations or excitations of a second electron. Everything is for 528 to 548 eV. The edge is where the cross-section first reaches 0.25 Mb, the mean energy is weighted by it, and a peak is a maximum that stands out by 3% of the highest. An initial-state shift is the depth of r²SCAN's 1s level with no hole, less the mean in the perfect cell. For that, the levels of the half of the atoms that lie furthest from the defect are aligned with the perfect cell's. The O is the hydroxyl's, or at a vacancy the one within 4 Å whose level the vacancy changes most, up or down. It's compared with the O at the same site of the perfect film. A film's spectrum would be the mean over all its O. The initial-state shifts aren't corrected for the charged defect's periodic images or background. In, Ga and Zn count as bonded to O within 2.65, 2.35 and 2.5 Å, and to H within 2.45, 2.2 and 2.25, and H to O within 1.3. Sites with no such form, which can be most of them, give no value. Two sites that lead to one form count once, and a quantity is over those that have it in all its methods.", "film's_making": "The film is modelled by 7 cubic, periodic and stoichiometric cells of 174 atoms, with no surface and no hydrogen of their own. A learned potential cooled each from a melt, at 30 K/ps from 1,900 to 700 K, at no pressure. Most compositions were cooled more slowly, but those like this one then tend to crystallise. 1 more of this film's cells was dropped for beginning to crystallise. r²SCAN relaxed the cells to zero pressure, though a cube keeps a shear stress of about 1 GPa, and aged them: it put a vacancy (neutral, and +2) or a proton at each O, or a hydride beside each metal atom, relaxed, undid that and relaxed again, and kept any form that was over 0.04 eV lower with no O–O or metal–metal bond. A wider search can still find lower ones. A sputtered or ALD film isn't made so, and its structure may differ.", "known_errors": "At three sites in r²SCAN with a whole hole, a 3×3×3 mesh in place of the four k-points changed the cross-section by 1% on average, and moved the edge and peaks by at most 0.1 eV, though a faint peak can come or go. No larger cell was tried, and no second code has repeated a spectrum.", "lab_check": "Six measured peaks of crystalline β-Ga₂O₃, In₂O₃ and Mg(OH)₂ were compared with our nearest ones. On the scale that we had fixed beforehand, from the highest peaks of ZnO and MgO, r²SCAN's with a whole hole were 1.0 eV off on average, or 30% of the peaks' spacing, which misses our bar of 15%. That matched different peaks of MgO, so after seeing the spectra we set the scale here on ZnO alone. On it the miss is 0.5 eV (15%) with a whole hole in either functional, which is no fresh test. Half a hole does as well on the oxides, but gives no separate first peak in the hydroxide. The heights weren't checked, and we found no measured spectrum of a film like these or of a defect.", "summary_of": "O K edges", "density_g/cm³": 6.63, "cells": 7, "the change from the perfect film in the edge of a hydroxyl's O at charge +1, in eV": {"values": 28, "how_many_of_those_are_of_a_form_that": {"lies over another that a wider search found at its site": 3, "leaves a lasting rearrangement of the film": 2}, "mean": {"r²SCAN, whole hole": 1.97, "r²SCAN, half a hole": 2.14, "LAK, whole hole": 2.06}, "standard_deviation": {"r²SCAN, whole hole": 0.25, "r²SCAN, half a hole": 0.27, "LAK, whole hole": 0.29}, "least": {"r²SCAN, whole hole": 1.34, "r²SCAN, half a hole": 1.6, "LAK, whole hole": 1.29}, "most": {"r²SCAN, whole hole": 2.37, "r²SCAN, half a hole": 2.67, "LAK, whole hole": 2.49}, "mean_by_the_atom's_neighbours,_or_for_a_hydroxyl's_H_by_its_O's": {"In2Zn (6 values)": {"r²SCAN, whole hole": 1.9, "r²SCAN, half a hole": 2.14, "LAK, whole hole": 1.97}, "In3 (17 values)": {"r²SCAN, whole hole": 1.96, "r²SCAN, half a hole": 2.09, "LAK, whole hole": 2.08}}}, "the change from the perfect film in the mean energy of a hydroxyl's O at charge +1, in eV": {"values": 28, "how_many_of_those_are_of_a_form_that": {"lies over another that a wider search found at its site": 3, "leaves a lasting rearrangement of the film": 2}, "mean": {"r²SCAN, whole hole": 1.03, "r²SCAN, half a hole": 1.52, "LAK, whole hole": 1.05}, "standard_deviation": {"r²SCAN, whole hole": 0.22, "r²SCAN, half a hole": 0.22, "LAK, whole hole": 0.24}, "least": {"r²SCAN, whole hole": 0.57, "r²SCAN, half a hole": 1.06, "LAK, whole hole": 0.56}, "most": {"r²SCAN, whole hole": 1.42, "r²SCAN, half a hole": 1.94, "LAK, whole hole": 1.45}, "mean_by_the_atom's_neighbours,_or_for_a_hydroxyl's_H_by_its_O's": {"In2Zn (6 values)": {"r²SCAN, whole hole": 0.93, "r²SCAN, half a hole": 1.42, "LAK, whole hole": 0.95}, "In3 (17 values)": {"r²SCAN, whole hole": 1.05, "r²SCAN, half a hole": 1.54, "LAK, whole hole": 1.07}}}, "the edge of a hydroxyl's O at charge +1, in eV": {"values": 28, "how_many_of_those_are_of_a_form_that": {"lies over another that a wider search found at its site": 3, "leaves a lasting rearrangement of the film": 2}, "mean": {"r²SCAN, whole hole": 533.17, "r²SCAN, half a hole": 533.17, "LAK, whole hole": 533.22}, "standard_deviation": {"r²SCAN, whole hole": 0.26, "r²SCAN, half a hole": 0.34, "LAK, whole hole": 0.28}, "least": {"r²SCAN, whole hole": 532.69, "r²SCAN, half a hole": 532.57, "LAK, whole hole": 532.78}, "most": {"r²SCAN, whole hole": 533.73, "r²SCAN, half a hole": 533.87, "LAK, whole hole": 533.85}, "mean_by_the_atom's_neighbours,_or_for_a_hydroxyl's_H_by_its_O's": {"In2Zn (6 values)": {"r²SCAN, whole hole": 533.28, "r²SCAN, half a hole": 533.38, "LAK, whole hole": 533.29}, "In3 (17 values)": {"r²SCAN, whole hole": 533.15, "r²SCAN, half a hole": 533.11, "LAK, whole hole": 533.24}}}, "the mean energy of a hydroxyl's O at charge +1, in eV": {"values": 28, "how_many_of_those_are_of_a_form_that": {"lies over another that a wider search found at its site": 3, "leaves a lasting rearrangement of the film": 2}, "mean": {"r²SCAN, whole hole": 539.21, "r²SCAN, half a hole": 539.8, "LAK, whole hole": 539.21}, "standard_deviation": {"r²SCAN, whole hole": 0.21, "r²SCAN, half a hole": 0.2, "LAK, whole hole": 0.22}, "least": {"r²SCAN, whole hole": 538.74, "r²SCAN, half a hole": 539.33, "LAK, whole hole": 538.67}, "most": {"r²SCAN, whole hole": 539.56, "r²SCAN, half a hole": 540.14, "LAK, whole hole": 539.56}, "mean_by_the_atom's_neighbours,_or_for_a_hydroxyl's_H_by_its_O's": {"In2Zn (6 values)": {"r²SCAN, whole hole": 539.2, "r²SCAN, half a hole": 539.82, "LAK, whole hole": 539.19}, "In3 (17 values)": {"r²SCAN, whole hole": 539.2, "r²SCAN, half a hole": 539.78, "LAK, whole hole": 539.22}}}}